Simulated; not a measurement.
{"formula": "LaInAs", "space_group": "P4/nmm", "property": "Bader charges", "method": {"name": "r²SCAN+rVV10, with Bader's analysis of the density", "program": "our DFT code", "known_error": "In our tests on over 100 crystals, our DFT code's and VASP's mean charges of an element differed by 0.01 e in the median, and by about 0.3 e at most, in perchlorates, where our DFT code's match a calculation with all the electrons."}, "notes": ["A Bader charge is not an oxidation state: in a salt it's usually smaller, and in an alloy it also counts how the atoms share the space.", "Our own script averages the atoms' charges, and gives any maximum of the density on a bond between two like atoms of a non-metal or metalloid to those atoms.", "Electrons between the atoms, as in an electride, count as an atom's unless the density has a maximum there."], "structure": {"origin_choice": 2, "cell": {"a": 4.341, "c": 8.977}, "sites": [["La", "2c", 0.25, 0.25, 0.1749], ["In", "2c", 0.25, 0.25, 0.5428], ["As", "2c", 0.25, 0.25, 0.8399]], "relaxed_in": "r²SCAN+rVV10", "starting_structure": "a calculated one from the Alexandria database"}, "values": {"mean_charges_e": {"La": 1.61, "In": -0.08, "As": -1.53}, "mean_basin_volumes_Å3": {"La": 23.3, "In": 28.7, "As": 32.6}}, "ground_state": {"method": "r²SCAN+rVV10", "program": "our DFT code", "energy_above_hull_meV_per_atom": 54, "magnetic_order": "none"}, "run_times": {"this_property": ["Our DFT code, r²SCAN+rVV10 single point with Bader charges (6 atoms, 512 k-points): 17 s on 4 vCPUs (AMD EPYC)."]}}